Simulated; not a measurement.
{"formula": "Sc2B3C", "space_group": "Pmm2", "property": "Bader charges", "method": {"name": "r²SCAN, with Bader's analysis of the density", "program": "our DFT code", "known_error": "In our tests on over 100 crystals, our DFT code's and VASP's mean charges of an element differed by 0.01 e in the median, and by about 0.3 e at most, in perchlorates, where our DFT code's match a calculation with all the electrons."}, "notes": ["Sites are numbered by element in the order of the structure's list, and are given only where an element's atoms differ by 0.05 e or more.", "A Bader charge is not an oxidation state: in a salt it's usually smaller, and in an alloy it also counts how the atoms share the space.", "Our own script averages the atoms' charges, and gives any maximum of the density on a bond between two like atoms of a non-metal or metalloid to those atoms.", "Electrons between the atoms, as in an electride, count as an atom's unless the density has a maximum there."], "structure": {"cell": {"a": 3.033, "b": 3.556, "c": 5.256}, "sites": [["Sc", "1a", 0, 0, 0], ["Sc", "1c", 0.5, 0, 0.4943], ["B", "1b", 0, 0.5, 0.3262], ["B", "1b", 0, 0.5, 0.6679], ["B", "1d", 0.5, 0.5, 0.837], ["C", "1d", 0.5, 0.5, 0.1597]], "relaxed_in": "r²SCAN", "starting_structure": "a calculated one from the Open Quantum Materials Database"}, "values": {"mean_charges_e": {"Sc": 1.51, "B": -0.27, "C": -2.22}, "charges_of_unlike_sites_e": {"B1": 0.14, "B2": -0.71, "B3": -0.23}, "mean_basin_volumes_Å3": {"Sc": 9.3, "B": 8.5, "C": 12.6}}, "ground_state": {"method": "r²SCAN", "program": "our DFT code", "energy_above_hull_meV_per_atom": 13, "magnetic_order": "none"}, "notes_on_the_results": {"notes": ["The remaining notes are on the crystal's structure and ground state.", "The crystal lies 13 meV per atom above another structure of this formula, one from our own calculations in space group Fmmm."]}, "run_times": {"this_property": ["Our DFT code, r²SCAN single point with Bader charges (6 atoms, 1,512 k-points): 19 s on 4 vCPUs (AMD EPYC)."]}}